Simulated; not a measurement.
{"formula": "Mo2Se3S", "space_group": "P-6m2", "property": "pair of antisites", "of": {"defect": "S and Se on each other's sites", "charge": 0}, "method": {"name": "r²SCAN+rVV10 supercell, relaxed in a fixed cell", "program": "dft", "known_error": "It wasn't checked against measurement; in our tests larger cells changed it by up to 0.52 eV, and may change it by more where the two atoms aren't neighbours or leave their sites."}, "notes": ["Two nearby atoms of unlike elements, from among S and Se, were exchanged in a supercell of 108 atoms that repeats every 9.8 Å, and all atoms were relaxed in the fixed cell.", "Only the neutral defect was calculated, though in a crystal with a gap a charged one may cost less.", "An element's sites are numbered in the order in which the structure lists them."], "caution": "The crystal's structure or ground state is in some doubt; see the notes after the results.", "values": {"energy_to_exchange_two_nearby_atoms_eV": -0.13}, "structure": {"cell": {"a": 3.27, "c": 25.868}, "sites": [["Mo", "1a", 0, 0, 0], ["Mo", "1b", 0, 0, 0.5], ["Mo", "2h", "1/3", "2/3", 0.2456], ["Se", "2g", 0, 0, 0.1811], ["Se", "2g", 0, 0, 0.3102], ["Se", "2h", "1/3", "2/3", 0.4355], ["S", "2h", "1/3", "2/3", 0.059]], "relaxed_in": "r²SCAN+rVV10", "starting_structure": "a calculated one from the Alexandria database"}, "ground_state": {"method": "r²SCAN+rVV10", "program": "dft", "energy_above_hull_meV_per_atom": 9, "magnetic_order": "none"}, "notes_on_the_results": {"notes": ["The cheapest pair is S–Se1 (3.68 Å), whose exchange takes −0.13 eV. Since that is below zero, the crystal is lower with some atoms exchanged than in this order.", "The mean distance to the atoms that were nearest to each site goes from 2.43 to 2.54 Å with Se on S's site (3 Mo) and from 2.52 to 2.40 Å with S on Se1's site (3 Mo).", "The crystal's gap in r²SCAN+rVV10 is 0.44 eV, and the swap leaves no level deep in it, and no free electrons or holes.", "A learned potential (PET-OMat) gave DFT its first guesses, and found no other low minimum by pushing the atoms around this pair, leaving aside any in which it goes back. Also relaxed: S–Se2 (7.51 Å), 0.01 eV higher; S–Se2 (6.77 Å), 0.01 eV higher. The relaxation kept any symmetry that the pair has, which may be all that stops its atoms from going back.", "The remaining notes are on the crystal's structure and ground state.", "The crystal's relaxation began in space group P3m1 with 12 atoms in the primitive cell, and ended within 0.03 Å of the higher symmetry of space group P-6m2.", "In r²SCAN+rVV10, a gap as narrow as this crystal's is often half the real one, or less."]}, "run_times": {"this_property": ["The learned potential PET-OMat, relaxations of a supercell with an antisite pair (108 atoms, 3 defect positions): 41 s on 16 vCPUs (AMD EPYC).", "r²SCAN+rVV10 relaxation in a fixed cell, 4 runs (108 atoms, 9 k-points): from 2.2 min (4 steps) to 3.2 min (7 steps) on 16 vCPUs (AMD EPYC), summing to 10 min.", "r²SCAN+rVV10 single point, 9 runs (108 atoms): from 2.8 min (9 k-points, spin-polarised) to 4.5 min (32 k-points) on 16 vCPUs (AMD EPYC), summing to 31 min.", "r²SCAN+rVV10 single point (12 atoms, 81 k-points): 14 s on 4 vCPUs (AMD EPYC).", "Together these used 11 vCPU-hours.", "Its runs, timed or not, include those on the perfect crystal."]}}